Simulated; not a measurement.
{"formula": "Bi2CdZrO6", "space_group": "R3", "property": "Bader charges", "method": {"name": "r²SCAN, with Bader's analysis of the density", "program": "our DFT code", "known_error": "In our tests on over 100 crystals, our DFT code's and VASP's mean charges of an element differed by 0.01 e in the median, and by about 0.3 e at most, in perchlorates, where our DFT code's match a calculation with all the electrons."}, "notes": ["A Bader charge is not an oxidation state: in a salt it's usually smaller, and in an alloy it also counts how the atoms share the space.", "Our own script averages the atoms' charges, and gives any maximum of the density on a bond between two like atoms of a non-metal or metalloid to those atoms.", "The values leave out spin–orbit coupling.", "The remaining notes are on the crystal's structure and ground state.", "With spin–orbit coupling a gap in r²SCAN is usually too narrow, so it needn't be nearer the real one than the gap without."], "structure": {"cell": {"a": 5.904, "c": 14.756}, "sites": [["Bi", "3a", 0, 0, 0], ["Bi", "3a", 0, 0, 0.5001], ["Cd", "3a", 0, 0, 0.2212], ["Zr", "3a", 0, 0, 0.7129], ["O", "9b", 0.0846, 0.7361, 0.77], ["O", "9b", 0.085, 0.3874, 0.2742]], "relaxed_in": "r²SCAN", "starting_structure": "a calculated one from the Alexandria database"}, "values": {"mean_charges_e": {"Bi": 1.93, "Cd": 1.32, "Zr": 2.61, "O": -1.3}, "mean_basin_volumes_Å3": {"Bi": 19.2, "Cd": 14.9, "Zr": 10.6, "O": 14.1}}, "ground_state": {"method": "r²SCAN", "program": "our DFT code", "energy_above_hull_meV_per_atom": 48, "magnetic_order": "none"}, "notes_on_the_results": {"notes": ["The remaining notes are on the crystal's structure and ground state.", "Without spin–orbit coupling, a wide gap in r²SCAN of an oxide of Bi is typically within about 10% of the measured edge of absorption."]}, "run_times": {"this_property": ["Our DFT code, r²SCAN single point with Bader charges (10 atoms, 320 k-points): 24 s on 4 vCPUs (Intel Xeon)."]}}